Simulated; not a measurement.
{"formula": "Zn7P10", "space_group": "Fdd2", "property": "point defect", "of": {"defect": "Se on P's site", "site": ["P", "16b", 0.0798, 0.2482, 0.2149]}, "method": {"name": "HSE06 supercell at one k-point, with the atoms held where r²SCAN left them after a search in PBEsol, and corrected for its size", "program": "VASP 6.6.1, with our DFT code for the band gap and the permittivities, and pydefect 0.10.1 for the correction"}, "notes": ["Only the nearest neighbours are listed, so longer bonds may be left out.", "A shallow level's depth isn't the hybrid's own, since the model takes its mass and permittivity from the study in r²SCAN.", "The remaining notes are on the crystal's structure and ground state.", "The gap in r²SCAN is typically 20 to 30% too narrow, by our tests."], "caution": "Some of these results are doubtful; see the notes after them.", "values": {"host_band_gap_eV": 2.12, "stable_charges": [1, 0], "further_charges_may_be_stable": true, "transition_levels": [{"charges": "+1/0", "above_valence_band_eV": 2.1, "below_conduction_band_eV": 0.02, "kind": "shallow donor"}]}, "structure": {"cell": {"a": 21.507, "b": 26.074, "c": 4.36}, "sites": [["Zn", "8a", 0, 0, 0], ["Zn", "16b", 0.0002, 0.2019, 0.4709], ["Zn", "16b", 0.1117, 0.2896, 0.6666], ["Zn", "16b", 0.1204, 0.4226, 0.2698], ["P", "16b", 0.036, 0.1376, 0.821], ["P", "16b", 0.0416, 0.0611, 0.6375], ["P", "16b", 0.0439, 0.4402, 0.8615], ["P", "16b", 0.0497, 0.3696, 0.5967], ["P", "16b", 0.0798, 0.2482, 0.2149]], "relaxed_in": "r²SCAN", "starting_structure": "a calculated one from the Materials Cloud three-dimensional crystals database, as copied in the data set Massive Atomic Diversity"}, "ground_state": {"method": "r²SCAN", "program": "our DFT code", "energy_above_hull_meV_per_atom": 71, "magnetic_order": "none"}, "notes_on_the_results": {"notes": ["Charges from +1 to −1 were calculated, in a supercell of 102 atoms whose images lie 12.6 Å apart. There, at one mean-value k-point, away from Γ, VASP relaxed twelve defect structures with PBEsol, and then, with r²SCAN, the best at each charge that the defect held. A relaxation stops, often at its first step in the second functional, once it is predicted to gain under 4 meV more in the first or 8 meV in the second, and that gain is counted. One that runs out of steps may have up to 50 meV left. The size correction (after Kumagai and Oba) uses a static permittivity of 18 to 20 by axis. Of three sites it is on the one that is lowest at a charge of +1, by 1.23 and 1.25 eV in PBEsol. Its other charges were started only there, and on another site its levels may differ. Of the five sites that P has, only three were calculated.", "VASP then ran HSE06 on two of the defect's structures and on the perfect cell, with the atoms held. Those are the states that were stable in r²SCAN or might become so, and the hybrid hasn't tested any other charge. The valence-band top is the perfect cell's highest level, moved by r²SCAN's step from its k-point to the true top, and the gap of 2.1 eV is HSE06's by our DFT code.", "As the Fermi level rises through the gap, the defect's charge goes from +1 to 0. (+1/0) is shallow: no deeper state of its electron was found, and a hydrogen-like model with a calculated band mass of 0.44 free-electron masses binds it by roughly 0.017 eV. No negative state was found to be stable in the gap.", "Counting from the valence-band top, the study from r²SCAN's energies, in the same gap, has (+1/0) shallow, about 0.017 eV from the conduction-band bottom by a hydrogen-like model.", "At a charge of +1, it has 4 Zn at 2.47 to 2.58 Å, where P had 5 Zn at 2.35 to 2.71 Å (of which 1 Zn is now 3.43 Å away).", "In HSE06 some of the charge is in a band at a charge of 0, so that state is left out.", "At a charge of −1 the extra electrons spread widely from each of the search's usual starting structures that settled in PBEsol, whose conduction band lies too low. So four distorted starting structures were relaxed again at a k-point where that band lies 0.08 eV higher. None gave a settled structure with those electrons localised in the gap. A DX centre isn't ruled out.", "These further numbers aren't settled. A state at a charge of 0 isn't counted, since some of the charge is in a band. If it is counted, then by HSE06's own states, at +1 and 0, (+1/0) lies 0.10 eV inside the conduction band. The energy of so spread an electron depends on the cell. At its one k-point, the perfect crystal's lowest empty level lies 0.27 eV above the conduction-band bottom, and the electron gains up to 0.07 eV by exchange with itself."], "on_the_method": {"known_error": "Twenty donors' levels were 0.13 eV from measured ones on average, but the eight deeper than 0.1 eV were 0.3 off and the worst 1.2."}}, "run_times": {"this_property": ["Our DFT code, r²SCAN single point (34 atoms, 24 k-points): 27 s on 4 vCPUs (AMD EPYC).", "Our DFT code, HSE06 single point with band energies (34 atoms, 24 k-points, bands at 4 k-points): 5.6 min on 32 vCPUs (AMD EPYC).", "Our DFT code, r²SCAN single point with band energies (34 atoms, 40 k-points, bands at 4 k-points): 17 s on 16 vCPUs (AMD EPYC).", "Our DFT code, r²SCAN DFPT Γ-point phonons, permittivity and Born charges with their ground state (34 atoms, 36 k-points, 243-point k-mesh for the density and further k-points of its own for the field's response): 6.6 min on 16 vCPUs (AMD EPYC).", "pydefect, finite-size charge corrections, 13 runs: 2 to 3 s each on 4 vCPUs (AMD EPYC), summing to 27 s.", "Its runs, timed or not, include those on the perfect crystal, and the semilocal search for the defect's structures."]}}